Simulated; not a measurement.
{"formula": "Ga2Al2As2O9", "space_group": "Pbam", "property": "point defect", "of": {"defect": "As on Ga's site"}, "method": {"name": "HSE06 supercell at one k-point, with the atoms held where r²SCAN left them after a search in PBEsol, and corrected for its size", "program": "VASP 6.6.1, with our DFT code for the band gap and the permittivities, and pydefect 0.10.1 for the correction"}, "notes": ["Charges from +2 to −4 were calculated, in a supercell of 60 atoms whose images lie 9.6 Å apart. There, at one mean-value k-point, away from Γ, VASP relaxed 30 defect structures with PBEsol, and then, with r²SCAN, the best at each charge that the defect held. A relaxation stops, often at its first step in the second functional, once it is predicted to gain under 4 meV more in the first or 8 meV in the second, and that gain is counted. One that runs out of steps may have up to 50 meV left. The size correction (after Kumagai and Oba) uses a static permittivity of 10.0 to 11.3 by axis.", "Only the nearest neighbours are listed, so longer bonds may be left out.", "The remaining notes are on the crystal's structure and ground state.", "The gap in r²SCAN is typically 20 to 30% too narrow, by our tests."], "caution": "Some of these results are doubtful; see the notes after them.", "structure": {"cell": {"a": 7.787, "b": 7.935, "c": 5.645}, "sites": [["Ga", "4g", 0.1559, 0.3376, 0], ["Al", "4e", 0, 0, 0.245], ["As", "4h", 0.1892, 0.6851, 0.5], ["O", "2c", 0, 0.5, 0], ["O", "4g", 0.1177, 0.8988, 0], ["O", "4h", 0.1354, 0.9082, 0.5], ["O", "8i", 0.1501, 0.1942, 0.2664]], "relaxed_in": "r²SCAN", "starting_structure": "a guess, made by putting other elements into another crystal's structure, and relaxing or resizing it with learned potentials"}, "values": {"host_band_gap_eV": 5.0, "stable_charges": [2, 0, -1, -4], "further_charges_may_be_stable": true, "transition_levels": [{"charges": "+2/0", "above_valence_band_eV": 2.01, "below_conduction_band_eV": 2.98}, {"charges": "0/-1", "above_valence_band_eV": 4.17, "below_conduction_band_eV": 0.83}, {"charges": "-1/-4", "above_valence_band_eV": 4.42, "below_conduction_band_eV": 0.57}]}, "ground_state": {"method": "r²SCAN", "program": "our DFT code", "energy_above_hull_meV_per_atom": 0, "magnetic_order": "none"}, "notes_on_the_results": {"notes": ["VASP then ran HSE06 on seven of the defect's structures and on the perfect cell, with the atoms held. Those are the states that were stable in r²SCAN or might become so, and the hybrid hasn't tested any other charge. The valence-band top is the perfect cell's highest level, moved by r²SCAN's step from its k-point to the true top, and the gap of 5.0 eV is HSE06's by our DFT code.", "As the Fermi level rises through the gap, the defect's charge goes from +2 to 0, then −1, then −4. (+2/0) lies 2.01 eV above the valence-band top and 2.98 eV below the conduction-band bottom. It takes more than one electron at once (negative U), and there the charge +1 lies 0.38 eV higher. (0/−1) lies 4.17 eV above the valence-band top and 0.83 eV below the conduction-band bottom. (−1/−4) lies 4.42 eV above the valence-band top and 0.57 eV below the conduction-band bottom. It takes more than one electron at once, but there the charge −2 lies 0.01 eV higher and −3 lies 0.07 eV higher, so near that a negative U isn't shown.", "Counting from the valence-band top, the study from r²SCAN's energies, in the same gap, has (+2/0) at 1.95 eV; (0/−1) at 4.09 eV; (−1/−4) at 4.33 eV.", "At a charge of +2, it has 4 O at 1.67 to 1.73 Å, where Ga had 4 O at 1.77 to 1.89 Å. At a charge of 0, it has 3 O at 1.81 to 1.93 Å, where Ga had 4 O at 1.77 to 1.89 Å (of which 1 O is now 2.32 Å away), and lies 0.3 Å off the site, and one O atom has moved 0.9 Å off its site. At a charge of −1, with one unpaired electron and 65% of the atoms' spin on one As, it has 2 O at 1.83 to 1.88 Å, where Ga had 4 O at 1.77 to 1.89 Å (of which 2 O are now 2.31 to 2.66 Å away), and lies 0.7 Å off the site, and one O atom has moved 0.9 Å off its site. At a charge of −4, it has 1 O at 1.94 Å and 1 Ga at 2.31 Å, where Ga had 4 O at 1.77 to 1.89 Å (of which 3 O are now 2.92 to 3.20 Å away), and lies 1.5 Å off the site, and one O atom has moved 1.6 Å off its site.", "In the study in r²SCAN, the last electron at a charge of −4 is bound hardly more deeply, if at all, than one that traps itself in the perfect crystal, which gains 0.58 eV with its self-interaction avoided. So it may belong or pass to the host, and that charge may not be stable. HSE06 often makes so wide a gap too narrow, by a few tenths of an eV or, in the widest, by over 2 eV, so levels may lie further from one edge or both than is given, and one just inside the true gap may be missed."], "on_the_method": {"known_error": "This sort of defect wasn't checked systematically, but donors' levels deeper than 0.1 eV were 0.3 eV from measured ones on average, and anion vacancies' 0.5 eV."}}, "run_times": {"this_property": ["Our DFT code, r²SCAN single point (30 atoms, 24 k-points): 20 s on 4 vCPUs (Intel Xeon).", "Our DFT code, HSE06 single point with band energies (30 atoms, 16 k-points, bands at 2 k-points): 2.4 min on 16 vCPUs (Intel Xeon).", "Our DFT code, r²SCAN single point with band energies (30 atoms, 54 k-points, bands at 4 k-points): 34 s on 4 vCPUs (Intel Xeon).", "Our DFT code, r²SCAN DFPT Γ-point phonons, permittivity and Born charges with their ground state (30 atoms, 24 k-points, further k-points of its own for the field's response): 80 s on 16 vCPUs (Intel Xeon).", "pydefect, finite-size charge corrections, 37 runs: 2 to 3 s each on 4 vCPUs, summing to 84 s.", "Its runs, timed or not, include those on the perfect crystal, and the semilocal search for the defect's structures."]}}